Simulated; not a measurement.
{"material": "amorphous Ga₀.₆Zr₀.₄O₁.₇ on GaN", "family": "amorphous insulators on GaN and silicon carbide", "design": {"channel": "GaN", "host": "Ga", "guest": "Zr", "share": 0.4, "nitrogen": 0}, "what": "one periodic stack of amorphous Ga₀.₆Zr₀.₄O₁.₇ and GaN(0001), with two interfaces", "formula": "Ga146Zr17H18N120O82", "method": "Quenched from the melt with the learned potential PET-MAD, and partly relaxed in r²SCAN with the channel's inner planes held. The barriers use this stack's line-up, HSE06 edges for the channel, and dielectric-dependent PBE0 edges for the vibrating glass. The channel is two mirrored halves, whose backs are capped with hydrogen and face each other across a gap.", "check_against_measurements": {"summary": "Barriers for holes were compared with 18 photoemission values from three groups, mostly of simple oxides on GaN. A change of insulator within one group's values was 0.63 eV off, against 1.03 eV for predicting no change, but among the metal oxides alone it was hardly better than predicting no change. Barriers for electrons failed the same check (1.6 eV off, no better than no change), and oxynitrides, the interface's own dipole and the other properties are unchecked.", "properties": {"barrier for holes": {"bar": "missed, with an error in a change of 0.63 eV, where 0.5 was allowed and predicting no change gives 1.03", "least_change_taken_as_resolved": "0.65 eV"}}, "failed": {"barrier for electrons": "an error in a change of 1.63 eV, against a bar of 0.50 and 1.60 for predicting no change"}}, "known_limit": "Against 12 measured cases on GaN and SiC, ten of this method's conduction edges were within about 0.8 eV, as often high as low. MgO's was about 3 eV too low, and that of an oxide of Al and Ti 1.5 eV too high. So a change in the barrier for electrons between insulators was no better than predicting none.", "caveats": ["By our own rule, a cell is partly crystallised if its cations' strongest Bragg peak is over half a perfect crystal's. Glassy ones have 0.15 to 0.4 of it, and some lie between.", "The hybrid's gaps of these glasses can miss those of real films by about 2 eV either way. Silica's is 9.9 eV against a measured 8.9 (Afanas'ev and Stesmans, 2000), and MgO's barriers on GaN are 2.3 eV for holes and 0.1 for electrons, against a measured 1.2 and 2.8 (Supardan and colleagues, 2019)."], "against_photoemission": "This very pair wasn't compared. In the check's Ga₂O₃ on GaN, the insulator's conduction edge over the channel's valence edge is 0.38 eV below one group's measured value, and the barrier for holes is within 0.1 eV of one group's measured value. This design may miss by another amount.", "quench_ps": 13.8, "partly_crystallised": false, "strongest_bragg_peak_of_the_cations": 0.433, "barriers_ev": {"electrons": 0.827, "holes": 1.308}, "r2scan_gap_at_one_k_point_ev": 2.41, "largest_force_left_ev_angstrom": 0.11, "structure_from_learned_potential": {"lattice_angstrom": [[9.567, 5.524, 0.0], [-9.567, 5.524, 0.0], [0.0, 0.0, 45.948]], "sites_fractional": [["Ga", 0.0011, 0.4995, 0.6101], ["Ga", 0.1663, 0.8379, 0.6104], ["Ga", 0.9972, 0.9985, 0.6121], ["Ga", 0.1631, 0.3283, 0.6117], ["Ga", 0.326, 0.6635, 0.6102], ["Ga", 0.3319, 0.1699, 0.6096], ["Ga", 0.4957, 0.4978, 0.6103], ["Ga", 0.6593, 0.8287, 0.611], ["Ga", 0.4961, 0.9986, 0.6075], ["Ga", 0.6681, 0.3352, 0.6119], ["Ga", 0.8361, 0.6685, 0.6086], ["Ga", 0.8285, 0.161, 0.6132], ["N", 0.1636, 0.6695, 0.5966], ["N", 0.3315, 0.0031, 0.5956], ["N", 0.1621, 0.1638, 0.5969], ["N", 0.3276, 0.4961, 0.5964], ["N", 0.4943, 0.8292, 0.5959], ["N", 0.5015, 0.3348, 0.5968], ["N", 0.6648, 0.665, 0.5974], ["N", 0.8288, 0.9953, 0.5977], ["N", 0.667, 0.1672, 0.5972], ["N", 0.8349, 0.4999, 0.5962], ["N", 0.0005, 0.8372, 0.5959], ["N", 0.9953, 0.3282, 0.5979], ["Ga", 0.1663, 0.6673, 0.5541], ["Ga", 0.3327, 0.0004, 0.5536], ["Ga", 0.1657, 0.1662, 0.5544], ["Ga", 0.3322, 0.4991, 0.5543], ["Ga", 0.4993, 0.8322, 0.5538], ["Ga", 0.5008, 0.3337, 0.5543], ["Ga", 0.6662, 0.6665, 0.5544], ["Ga", 0.8331, 0.9996, 0.5549], ["Ga", 0.668, 0.1677, 0.5546], ["Ga", 0.8335, 0.4995, 0.5541], ["Ga", 0.0006, 0.8347, 0.554], ["Ga", 0.9992, 0.3321, 0.5549], ["N", 0.0, 0.5, 0.5402], ["N", 0.1667, 0.8333, 0.5402], ["N", 0.0, 0.0, 0.5402], ["N", 0.1667, 0.3333, 0.5402], ["N", 0.3333, 0.6667, 0.5402], ["N", 0.3333, 0.1667, 0.5402], ["N", 0.5, 0.5, 0.5402], ["N", 0.6667, 0.8333, 0.5402], ["N", 0.5, 0.0, 0.5402], ["N", 0.6667, 0.3333, 0.5402], ["N", 0.8333, 0.6667, 0.5402], ["N", 0.8333, 0.1667, 0.5402], ["Ga", 0.0, 0.5, 0.4976], ["Ga", 0.1667, 0.8333, 0.4976], ["Ga", 0.0, 0.0, 0.4976], ["Ga", 0.1667, 0.3333, 0.4976], ["Ga", 0.3333, 0.6667, 0.4976], ["Ga", 0.3333, 0.1667, 0.4976], ["Ga", 0.5, 0.5, 0.4976], ["Ga", 0.6667, 0.8333, 0.4976], ["Ga", 0.5, 0.0, 0.4976], ["Ga", 0.6667, 0.3333, 0.4976], ["Ga", 0.8333, 0.6667, 0.4976], ["Ga", 0.8333, 0.1667, 0.4976], ["N", 0.1667, 0.6667, 0.4837], ["N", 0.3333, 1.0, 0.4837], ["N", 0.1667, 0.1667, 0.4837], ["N", 0.3333, 0.5, 0.4837], ["N", 0.5, 0.8333, 0.4837], ["N", 0.5, 0.3333, 0.4837], ["N", 0.6667, 0.6667, 0.4837], ["N", 0.8333, 1.0, 0.4837], ["N", 0.6667, 0.1667, 0.4837], ["N", 0.8333, 0.5, 0.4837], ["N", 0.0, 0.8333, 0.4837], ["N", 1.0, 0.3333, 0.4837], ["Ga", 0.1667, 0.6667, 0.4411], ["Ga", 0.3333, 1.0, 0.4411], ["Ga", 0.1667, 0.1667, 0.4411], ["Ga", 0.3333, 0.5, 0.4411], ["Ga", 0.5, 0.8333, 0.4411], ["Ga", 0.5, 0.3333, 0.4411], ["Ga", 0.6667, 0.6667, 0.4411], ["Ga", 0.8333, 1.0, 0.4411], ["Ga", 0.6667, 0.1667, 0.4411], ["Ga", 0.8333, 0.5, 0.4411], ["Ga", 0.0, 0.8333, 0.4411], ["Ga", 1.0, 0.3333, 0.4411], ["N", 0.0, 0.5, 0.4271], ["N", 0.1667, 0.8333, 0.4271], ["N", 0.0, 0.0, 0.4271], ["N", 0.1667, 0.3333, 0.4271], ["N", 0.3333, 0.6667, 0.4271], ["N", 0.3333, 0.1667, 0.4271], ["N", 0.5, 0.5, 0.4271], ["N", 0.6667, 0.8333, 0.4271], ["N", 0.5, 0.0, 0.4271], ["N", 0.6667, 0.3333, 0.4271], ["N", 0.8333, 0.6667, 0.4271], ["N", 0.8333, 0.1667, 0.4271], ["Ga", 0.0, 0.5, 0.3845], ["Ga", 0.1667, 0.8333, 0.3845], ["Ga", 0.0, 0.0, 0.3845], ["Ga", 0.1667, 0.3333, 0.3845], ["Ga", 0.3333, 0.6667, 0.3845], ["Ga", 0.3333, 0.1667, 0.3845], ["Ga", 0.5, 0.5, 0.3845], ["Ga", 0.6667, 0.8333, 0.3845], ["Ga", 0.5, 0.0, 0.3845], ["Ga", 0.6667, 0.3333, 0.3845], ["Ga", 0.8333, 0.6667, 0.3845], ["Ga", 0.8333, 0.1667, 0.3845], ["N", 0.1667, 0.6667, 0.3706], ["N", 0.3333, 1.0, 0.3706], ["N", 0.1667, 0.1667, 0.3706], ["N", 0.3333, 0.5, 0.3706], ["N", 0.5, 0.8333, 0.3706], ["N", 0.5, 0.3333, 0.3706], ["N", 0.6667, 0.6667, 0.3706], ["N", 0.8333, 1.0, 0.3706], ["N", 0.6667, 0.1667, 0.3706], ["N", 0.8333, 0.5, 0.3706], ["N", 0.0, 0.8333, 0.3706], ["N", 1.0, 0.3333, 0.3706], ["H", 0.3333, 1.0, 0.3484], ["H", 0.1667, 0.1667, 0.3484], ["H", 0.3333, 0.5, 0.3484], ["H", 0.5, 0.8333, 0.3484], ["H", 0.6667, 0.6667, 0.3484], ["H", 0.6667, 0.1667, 0.3484], ["H", 0.8333, 0.5, 0.3484], ["H", 0.0, 0.8333, 0.3484], ["H", 1.0, 0.3333, 0.3484], ["Ga", 0.9974, 0.5002, 0.0], ["Ga", 0.1661, 0.8279, 0.0008], ["Ga", 0.9973, 0.9953, 0.0022], ["Ga", 0.1611, 0.3271, 0.9964], ["Ga", 0.3349, 0.6652, 0.9987], ["Ga", 0.3314, 0.167, 0.0003], ["Ga", 0.5042, 0.4979, 0.0012], ["Ga", 0.6663, 0.8311, 0.0002], ["Ga", 0.5004, 0.0031, 0.9993], ["Ga", 0.67, 0.3345, 0.0006], ["Ga", 0.8333, 0.6685, 0.0018], ["Ga", 0.8319, 0.1614, 0.9984], ["N", 0.1686, 0.6629, 0.014], ["N", 0.3315, 0.9997, 0.0135], ["N", 0.1658, 0.1672, 0.0137], ["N", 0.331, 0.4947, 0.0119], ["N", 0.4976, 0.8344, 0.0131], ["N", 0.5004, 0.3295, 0.014], ["N", 0.6654, 0.6656, 0.0154], ["N", 0.8294, 0.9976, 0.0147], ["N", 0.6683, 0.1663, 0.0136], ["N", 0.8332, 0.5002, 0.0151], ["N", 0.0031, 0.8312, 0.015], ["N", 0.998, 0.3311, 0.0121], ["Ga", 0.1672, 0.666, 0.0564], ["Ga", 0.3334, 0.0001, 0.0562], ["Ga", 0.1669, 0.1677, 0.0562], ["Ga", 0.3322, 0.4989, 0.0555], ["Ga", 0.4995, 0.8335, 0.0559], ["Ga", 0.5004, 0.3327, 0.0566], ["Ga", 0.6666, 0.6668, 0.0571], ["Ga", 0.8322, 0.9999, 0.0567], ["Ga", 0.6673, 0.1665, 0.0561], ["Ga", 0.8335, 0.4999, 0.0568], ["Ga", 0.0007, 0.8329, 0.057], ["Ga", 0.9999, 0.3327, 0.0554], ["N", 0.0, 0.5, 0.0705], ["N", 0.1667, 0.8333, 0.0705], ["N", 0.0, 0.0, 0.0705], ["N", 0.1667, 0.3333, 0.0705], ["N", 0.3333, 0.6667, 0.0705], ["N", 0.3333, 0.1667, 0.0705], ["N", 0.5, 0.5, 0.0705], ["N", 0.6667, 0.8333, 0.0705], ["N", 0.5, 0.0, 0.0705], ["N", 0.6667, 0.3333, 0.0705], ["N", 0.8333, 0.6667, 0.0705], ["N", 0.8333, 0.1667, 0.0705], ["Ga", 0.0, 0.5, 0.113], ["Ga", 0.1667, 0.8333, 0.113], ["Ga", 0.0, 0.0, 0.113], ["Ga", 0.1667, 0.3333, 0.113], ["Ga", 0.3333, 0.6667, 0.113], ["Ga", 0.3333, 0.1667, 0.113], ["Ga", 0.5, 0.5, 0.113], ["Ga", 0.6667, 0.8333, 0.113], ["Ga", 0.5, 0.0, 0.113], ["Ga", 0.6667, 0.3333, 0.113], ["Ga", 0.8333, 0.6667, 0.113], ["Ga", 0.8333, 0.1667, 0.113], ["N", 0.1667, 0.6667, 0.127], ["N", 0.3333, 1.0, 0.127], ["N", 0.1667, 0.1667, 0.127], ["N", 0.3333, 0.5, 0.127], ["N", 0.5, 0.8333, 0.127], ["N", 0.5, 0.3333, 0.127], ["N", 0.6667, 0.6667, 0.127], ["N", 0.8333, 1.0, 0.127], ["N", 0.6667, 0.1667, 0.127], ["N", 0.8333, 0.5, 0.127], ["N", 0.0, 0.8333, 0.127], ["N", 1.0, 0.3333, 0.127], ["Ga", 0.1667, 0.6667, 0.1696], ["Ga", 0.3333, 1.0, 0.1696], ["Ga", 0.1667, 0.1667, 0.1696], ["Ga", 0.3333, 0.5, 0.1696], ["Ga", 0.5, 0.8333, 0.1696], ["Ga", 0.5, 0.3333, 0.1696], ["Ga", 0.6667, 0.6667, 0.1696], ["Ga", 0.8333, 1.0, 0.1696], ["Ga", 0.6667, 0.1667, 0.1696], ["Ga", 0.8333, 0.5, 0.1696], ["Ga", 0.0, 0.8333, 0.1696], ["Ga", 1.0, 0.3333, 0.1696], ["N", 0.0, 0.5, 0.1835], ["N", 0.1667, 0.8333, 0.1835], ["N", 0.0, 0.0, 0.1835], ["N", 0.1667, 0.3333, 0.1835], ["N", 0.3333, 0.6667, 0.1835], ["N", 0.3333, 0.1667, 0.1835], ["N", 0.5, 0.5, 0.1835], ["N", 0.6667, 0.8333, 0.1835], ["N", 0.5, 0.0, 0.1835], ["N", 0.6667, 0.3333, 0.1835], ["N", 0.8333, 0.6667, 0.1835], ["N", 0.8333, 0.1667, 0.1835], ["Ga", 0.0, 0.5, 0.2261], ["Ga", 0.1667, 0.8333, 0.2261], ["Ga", 0.0, 0.0, 0.2261], ["Ga", 0.1667, 0.3333, 0.2261], ["Ga", 0.3333, 0.6667, 0.2261], ["Ga", 0.3333, 0.1667, 0.2261], ["Ga", 0.5, 0.5, 0.2261], ["Ga", 0.6667, 0.8333, 0.2261], ["Ga", 0.5, 0.0, 0.2261], ["Ga", 0.6667, 0.3333, 0.2261], ["Ga", 0.8333, 0.6667, 0.2261], ["Ga", 0.8333, 0.1667, 0.2261], ["N", 0.1667, 0.6667, 0.24], ["N", 0.3333, 1.0, 0.24], ["N", 0.1667, 0.1667, 0.24], ["N", 0.3333, 0.5, 0.24], ["N", 0.5, 0.8333, 0.24], ["N", 0.5, 0.3333, 0.24], ["N", 0.6667, 0.6667, 0.24], ["N", 0.8333, 1.0, 0.24], ["N", 0.6667, 0.1667, 0.24], ["N", 0.8333, 0.5, 0.24], ["N", 0.0, 0.8333, 0.24], ["N", 1.0, 0.3333, 0.24], ["H", 0.3333, 1.0, 0.2622], ["H", 0.1667, 0.1667, 0.2622], ["H", 0.3333, 0.5, 0.2622], ["H", 0.5, 0.8333, 0.2622], ["H", 0.6667, 0.6667, 0.2622], ["H", 0.6667, 0.1667, 0.2622], ["H", 0.8333, 0.5, 0.2622], ["H", 0.0, 0.8333, 0.2622], ["H", 1.0, 0.3333, 0.2622], ["O", 0.8372, 0.3585, 0.9123], ["Zr", 0.9351, 0.1686, 0.8641], ["Zr", 0.7574, 0.0531, 0.75], ["O", 0.0978, 0.3327, 0.7871], ["Ga", 0.3454, 0.1704, 0.7862], ["O", 0.3668, 0.4313, 0.9161], ["O", 0.3093, 0.5472, 0.8155], ["O", 0.4128, 0.9312, 0.853], ["O", 0.8098, 0.4555, 0.8629], ["O", 0.0084, 0.4983, 0.6514], ["O", 0.6762, 0.8232, 0.8495], ["O", 0.5255, 0.2052, 0.8583], ["O", 0.3293, 0.165, 0.9585], ["Ga", 0.6264, 0.4796, 0.813], ["Ga", 0.63, 0.3856, 0.8779], ["Zr", 0.134, 0.0387, 0.7348], ["Ga", 0.4573, 0.6448, 0.6686], ["O", 0.3881, 0.0429, 0.8018], ["Zr", 0.9854, 0.4986, 0.8794], ["Zr", 0.9797, 0.1312, 0.687], ["O", 0.5951, 0.6324, 0.7992], ["Zr", 0.9768, 0.0883, 0.9312], ["O", 0.0626, 0.2599, 0.8982], ["O", 0.514, 0.4863, 0.9608], ["O", 0.5086, 0.7592, 0.7038], ["O", 0.9608, 0.9382, 0.7075], ["O", 0.8255, 0.0325, 0.8981], ["Ga", 0.1613, 0.6563, 0.941], ["O", 0.1351, 0.9002, 0.8515], ["O", 0.8393, 0.2729, 0.7536], ["Ga", 0.0702, 0.8567, 0.893], ["Ga", 0.1885, 0.3995, 0.9222], ["Ga", 0.1354, 0.6995, 0.7599], ["O", 0.34, 0.1888, 0.6499], ["O", 0.1423, 0.5707, 0.7305], ["O", 0.8142, 0.1431, 0.9574], ["O", 0.6273, 0.7897, 0.9619], ["O", 0.3259, 0.8064, 0.7462], ["O", 0.1874, 0.196, 0.7034], ["Ga", 0.6484, 0.9248, 0.8811], ["Ga", 0.9729, 0.8942, 0.8386], ["Ga", 0.8506, 0.506, 0.6642], ["O", 0.6525, 0.8437, 0.7578], ["O", 0.1274, 0.291, 0.956], ["O", 0.667, 0.2908, 0.8051], ["Ga", 0.6897, 0.6769, 0.8747], ["Zr", 0.678, 0.843, 0.8057], ["Ga", 0.334, 0.6568, 0.7257], ["O", 0.6001, 0.5055, 0.8517], ["O", 0.3263, 0.6489, 0.957], ["O", 0.5012, 0.0431, 0.9593], ["O", 0.7764, 0.0342, 0.7061], ["O", 0.1464, 0.3097, 0.6522], ["O", 0.5257, 0.2591, 0.9116], ["O", 0.6117, 0.8088, 0.6509], ["O", 0.0144, 0.0849, 0.8357], ["Zr", 0.1225, 0.5144, 0.8147], ["Zr", 0.5002, 0.6444, 0.937], ["O", 0.9991, 0.5349, 0.9606], ["O", 0.695, 0.3486, 0.9602], ["Ga", 0.7854, 0.3876, 0.7745], ["O", 0.5436, 0.9191, 0.8044], ["O", 0.0449, 0.8023, 0.7559], ["O", 0.7472, 0.6726, 0.7429], ["O", 0.2242, 0.7486, 0.7988], ["Zr", 0.8245, 0.5356, 0.9358], ["O", 0.0056, 0.3651, 0.8473], ["Ga", 0.8714, 0.722, 0.7737], ["Zr", 0.0386, 0.3616, 0.7447], ["Zr", 0.5819, 0.1098, 0.8271], ["Ga", 0.4373, 0.3286, 0.9355], ["O", 0.4836, 0.9932, 0.6475], ["O", 0.8765, 0.6779, 0.6477], ["O", 0.8091, 0.1151, 0.6532], ["O", 0.6661, 0.3619, 0.7413], ["O", 0.6929, 0.3585, 0.6512], ["O", 0.4067, 0.5746, 0.752], ["Zr", 0.0092, 0.8364, 0.6768], ["Zr", 0.3722, 0.3468, 0.6833], ["O", 0.1792, 0.8782, 0.6501], ["Zr", 0.6271, 0.9773, 0.6753], ["O", 0.1253, 0.6388, 0.8494], ["O", 0.2008, 0.8271, 0.9603], ["O", 0.7914, 0.548, 0.7913], ["O", 0.063, 0.0046, 0.9079], ["Ga", 0.5875, 0.682, 0.7341], ["O", 0.8755, 0.5946, 0.6993], ["O", 0.5848, 0.7413, 0.8989], ["O", 0.3497, 0.1252, 0.7475], ["O", 0.0156, 0.6745, 0.9088], ["O", 0.8277, 0.6664, 0.9625], ["O", 0.9905, 0.988, 0.6531], ["O", 0.472, 0.4985, 0.6504], ["O", 0.9907, 0.1471, 0.7409], ["Ga", 0.3257, 0.0017, 0.9448], ["O", 0.8325, 0.051, 0.7913], ["O", 0.5194, 0.0471, 0.7003], ["O", 0.0051, 0.5098, 0.7773], ["O", 0.1515, 0.0969, 0.7806], ["O", 0.5498, 0.5207, 0.7068], ["O", 0.3004, 0.6349, 0.65], ["Ga", 0.0254, 0.1443, 0.7951], ["O", 0.3035, 0.5053, 0.6951], ["Zr", 0.3624, 0.045, 0.6743], ["Ga", 0.5264, 0.1749, 0.7306], ["Ga", 0.4383, 0.0533, 0.8844], ["O", 0.1615, 0.5435, 0.9106], ["O", 0.0159, 0.3279, 0.699], ["Ga", 0.2401, 0.8258, 0.8361], ["Zr", 0.6885, 0.1868, 0.9339], ["O", 0.459, 0.2377, 0.6979], ["O", 0.9699, 0.9803, 0.964], ["O", 0.2804, 0.9539, 0.9065], ["O", 0.6875, 0.5466, 0.9056], ["O", 0.7301, 0.0916, 0.8506], ["O", 0.8756, 0.8349, 0.8039], ["Ga", 0.4217, 0.9224, 0.7765], ["Ga", 0.4088, 0.5136, 0.7895], ["O", 0.4407, 0.3603, 0.7954], ["Ga", 0.143, 0.4624, 0.6706], ["Ga", 0.7083, 0.5185, 0.7194], ["O", 0.5794, 0.0288, 0.9022], ["O", 0.5789, 0.071, 0.7561], ["O", 0.1955, 0.9425, 0.7026], ["O", 0.8843, 0.7872, 0.8708]]}, "structure_after_r2scan": {"lattice_angstrom": [[9.567, 5.524, 0.0], [-9.567, 5.524, 0.0], [0.0, 0.0, 45.948]], "sites_fractional": [["Ga", 0.003, 0.5001, 0.6104], ["Ga", 0.1682, 0.8386, 0.6106], ["Ga", 0.9991, 0.9995, 0.6119], ["Ga", 0.1647, 0.329, 0.6119], ["Ga", 0.328, 0.6643, 0.6103], ["Ga", 0.334, 0.1708, 0.61], ["Ga", 0.4976, 0.4987, 0.6105], ["Ga", 0.6614, 0.83, 0.611], ["Ga", 0.4979, 0.9991, 0.6078], ["Ga", 0.6703, 0.3364, 0.612], ["Ga", 0.838, 0.6694, 0.6088], ["Ga", 0.8305, 0.1621, 0.613], ["N", 0.1654, 0.67, 0.5968], ["N", 0.3336, 0.0041, 0.5959], ["N", 0.1645, 0.165, 0.597], ["N", 0.3294, 0.4969, 0.5966], ["N", 0.4961, 0.8299, 0.596], ["N", 0.5032, 0.3358, 0.5969], ["N", 0.6667, 0.666, 0.5975], ["N", 0.8306, 0.9963, 0.5977], ["N", 0.6685, 0.1679, 0.5973], ["N", 0.8371, 0.5012, 0.5963], ["N", 0.0024, 0.838, 0.596], ["N", 0.9974, 0.3293, 0.5979], ["Ga", 0.1665, 0.6674, 0.5542], ["Ga", 0.333, 0.0006, 0.5538], ["Ga", 0.166, 0.1664, 0.5544], ["Ga", 0.3324, 0.4992, 0.5543], ["Ga", 0.4994, 0.8324, 0.5538], ["Ga", 0.501, 0.3339, 0.5544], ["Ga", 0.6665, 0.6667, 0.5544], ["Ga", 0.8332, 0.9997, 0.5549], ["Ga", 0.6681, 0.1678, 0.5546], ["Ga", 0.8338, 0.4997, 0.5541], ["Ga", 0.0008, 0.8347, 0.554], ["Ga", 0.9994, 0.3323, 0.5549], ["N", 0.0, 0.5, 0.5402], ["N", 0.1667, 0.8333, 0.5402], ["N", 0.0, 0.0, 0.5402], ["N", 0.1667, 0.3333, 0.5402], ["N", 0.3333, 0.6667, 0.5402], ["N", 0.3333, 0.1667, 0.5402], ["N", 0.5, 0.5, 0.5402], ["N", 0.6667, 0.8333, 0.5402], ["N", 0.5, 0.0, 0.5402], ["N", 0.6667, 0.3333, 0.5402], ["N", 0.8333, 0.6667, 0.5402], ["N", 0.8333, 0.1667, 0.5402], ["Ga", 0.0, 0.5, 0.4976], ["Ga", 0.1667, 0.8333, 0.4976], ["Ga", 0.0, 0.0, 0.4976], ["Ga", 0.1667, 0.3333, 0.4976], ["Ga", 0.3333, 0.6667, 0.4976], ["Ga", 0.3333, 0.1667, 0.4976], ["Ga", 0.5, 0.5, 0.4976], ["Ga", 0.6667, 0.8333, 0.4976], ["Ga", 0.5, 0.0, 0.4976], ["Ga", 0.6667, 0.3333, 0.4976], ["Ga", 0.8333, 0.6667, 0.4976], ["Ga", 0.8333, 0.1667, 0.4976], ["N", 0.1667, 0.6667, 0.4837], ["N", 0.3333, 1.0, 0.4837], ["N", 0.1667, 0.1667, 0.4837], ["N", 0.3333, 0.5, 0.4837], ["N", 0.5, 0.8333, 0.4837], ["N", 0.5, 0.3333, 0.4837], ["N", 0.6667, 0.6667, 0.4837], ["N", 0.8333, 1.0, 0.4837], ["N", 0.6667, 0.1667, 0.4837], ["N", 0.8333, 0.5, 0.4837], ["N", 0.0, 0.8333, 0.4837], ["N", 1.0, 0.3333, 0.4837], ["Ga", 0.1667, 0.6667, 0.4411], ["Ga", 0.3333, 1.0, 0.4411], ["Ga", 0.1667, 0.1667, 0.4411], ["Ga", 0.3333, 0.5, 0.4411], ["Ga", 0.5, 0.8333, 0.4411], ["Ga", 0.5, 0.3333, 0.4411], ["Ga", 0.6667, 0.6667, 0.4411], ["Ga", 0.8333, 1.0, 0.4411], ["Ga", 0.6667, 0.1667, 0.4411], ["Ga", 0.8333, 0.5, 0.4411], ["Ga", 0.0, 0.8333, 0.4411], ["Ga", 1.0, 0.3333, 0.4411], ["N", 0.0, 0.5, 0.4271], ["N", 0.1667, 0.8333, 0.4271], ["N", 0.0, 0.0, 0.4271], ["N", 0.1667, 0.3333, 0.4271], ["N", 0.3333, 0.6667, 0.4271], ["N", 0.3333, 0.1667, 0.4271], ["N", 0.5, 0.5, 0.4271], ["N", 0.6667, 0.8333, 0.4271], ["N", 0.5, 0.0, 0.4271], ["N", 0.6667, 0.3333, 0.4271], ["N", 0.8333, 0.6667, 0.4271], ["N", 0.8333, 0.1667, 0.4271], ["Ga", 0.0, 0.5, 0.3845], ["Ga", 0.1667, 0.8333, 0.3845], ["Ga", 0.0, 0.0, 0.3845], ["Ga", 0.1667, 0.3333, 0.3845], ["Ga", 0.3333, 0.6667, 0.3845], ["Ga", 0.3333, 0.1667, 0.3845], ["Ga", 0.5, 0.5, 0.3845], ["Ga", 0.6667, 0.8333, 0.3845], ["Ga", 0.5, 0.0, 0.3845], ["Ga", 0.6667, 0.3333, 0.3845], ["Ga", 0.8333, 0.6667, 0.3845], ["Ga", 0.8333, 0.1667, 0.3845], ["N", 0.1667, 0.6667, 0.3706], ["N", 0.3333, 1.0, 0.3706], ["N", 0.1667, 0.1667, 0.3706], ["N", 0.3333, 0.5, 0.3706], ["N", 0.5, 0.8333, 0.3706], ["N", 0.5, 0.3333, 0.3706], ["N", 0.6667, 0.6667, 0.3706], ["N", 0.8333, 1.0, 0.3706], ["N", 0.6667, 0.1667, 0.3706], ["N", 0.8333, 0.5, 0.3706], ["N", 0.0, 0.8333, 0.3706], ["N", 1.0, 0.3333, 0.3706], ["H", 0.3333, 1.0, 0.3484], ["H", 0.1667, 0.1667, 0.3484], ["H", 0.3333, 0.5, 0.3484], ["H", 0.5, 0.8333, 0.3484], ["H", 0.6667, 0.6667, 0.3484], ["H", 0.6667, 0.1667, 0.3484], ["H", 0.8333, 0.5, 0.3484], ["H", 0.0, 0.8333, 0.3484], ["H", 1.0, 0.3333, 0.3484], ["Ga", 0.9992, 0.5025, 1.0], ["Ga", 0.1681, 0.8304, 0.0007], ["Ga", 0.9982, 0.9969, 0.002], ["Ga", 0.1625, 0.329, 0.9965], ["Ga", 0.336, 0.6669, 0.9988], ["Ga", 0.3328, 0.1691, 0.0002], ["Ga", 0.5055, 0.4998, 0.0012], ["Ga", 0.6672, 0.8324, 0.0003], ["Ga", 0.5021, 0.0052, 0.9992], ["Ga", 0.6717, 0.3363, 0.0005], ["Ga", 0.8345, 0.6699, 0.0018], ["Ga", 0.8333, 0.163, 0.9984], ["N", 0.1702, 0.6653, 0.014], ["N", 0.3333, 0.002, 0.0134], ["N", 0.1669, 0.1686, 0.0136], ["N", 0.3324, 0.4967, 0.012], ["N", 0.4987, 0.8362, 0.013], ["N", 0.502, 0.3314, 0.0139], ["N", 0.6669, 0.6671, 0.0154], ["N", 0.8305, 0.9991, 0.0147], ["N", 0.6699, 0.168, 0.0136], ["N", 0.8347, 0.5018, 0.0151], ["N", 0.0046, 0.8331, 0.0148], ["N", 0.9995, 0.3331, 0.0121], ["Ga", 0.1673, 0.6663, 0.0564], ["Ga", 0.3335, 0.0004, 0.0562], ["Ga", 0.167, 0.1678, 0.0561], ["Ga", 0.3323, 0.4991, 0.0555], ["Ga", 0.4995, 0.8338, 0.0559], ["Ga", 0.5005, 0.333, 0.0565], ["Ga", 0.6668, 0.667, 0.0571], ["Ga", 0.8322, 0.0001, 0.0566], ["Ga", 0.6675, 0.1667, 0.0561], ["Ga", 0.8336, 0.5001, 0.0568], ["Ga", 0.0008, 0.8332, 0.0569], ["Ga", 1.0, 0.333, 0.0554], ["N", 0.0, 0.5, 0.0705], ["N", 0.1667, 0.8333, 0.0705], ["N", 0.0, 0.0, 0.0705], ["N", 0.1667, 0.3333, 0.0705], ["N", 0.3333, 0.6667, 0.0705], ["N", 0.3333, 0.1667, 0.0705], ["N", 0.5, 0.5, 0.0705], ["N", 0.6667, 0.8333, 0.0705], ["N", 0.5, 0.0, 0.0705], ["N", 0.6667, 0.3333, 0.0705], ["N", 0.8333, 0.6667, 0.0705], ["N", 0.8333, 0.1667, 0.0705], ["Ga", 0.0, 0.5, 0.113], ["Ga", 0.1667, 0.8333, 0.113], ["Ga", 0.0, 0.0, 0.113], ["Ga", 0.1667, 0.3333, 0.113], ["Ga", 0.3333, 0.6667, 0.113], ["Ga", 0.3333, 0.1667, 0.113], ["Ga", 0.5, 0.5, 0.113], ["Ga", 0.6667, 0.8333, 0.113], ["Ga", 0.5, 0.0, 0.113], ["Ga", 0.6667, 0.3333, 0.113], ["Ga", 0.8333, 0.6667, 0.113], ["Ga", 0.8333, 0.1667, 0.113], ["N", 0.1667, 0.6667, 0.127], ["N", 0.3333, 1.0, 0.127], ["N", 0.1667, 0.1667, 0.127], ["N", 0.3333, 0.5, 0.127], ["N", 0.5, 0.8333, 0.127], ["N", 0.5, 0.3333, 0.127], ["N", 0.6667, 0.6667, 0.127], ["N", 0.8333, 1.0, 0.127], ["N", 0.6667, 0.1667, 0.127], ["N", 0.8333, 0.5, 0.127], ["N", 0.0, 0.8333, 0.127], ["N", 1.0, 0.3333, 0.127], ["Ga", 0.1667, 0.6667, 0.1696], ["Ga", 0.3333, 1.0, 0.1696], ["Ga", 0.1667, 0.1667, 0.1696], ["Ga", 0.3333, 0.5, 0.1696], ["Ga", 0.5, 0.8333, 0.1696], ["Ga", 0.5, 0.3333, 0.1696], ["Ga", 0.6667, 0.6667, 0.1696], ["Ga", 0.8333, 1.0, 0.1696], ["Ga", 0.6667, 0.1667, 0.1696], ["Ga", 0.8333, 0.5, 0.1696], ["Ga", 0.0, 0.8333, 0.1696], ["Ga", 1.0, 0.3333, 0.1696], ["N", 0.0, 0.5, 0.1835], ["N", 0.1667, 0.8333, 0.1835], ["N", 0.0, 0.0, 0.1835], ["N", 0.1667, 0.3333, 0.1835], ["N", 0.3333, 0.6667, 0.1835], ["N", 0.3333, 0.1667, 0.1835], ["N", 0.5, 0.5, 0.1835], ["N", 0.6667, 0.8333, 0.1835], ["N", 0.5, 0.0, 0.1835], ["N", 0.6667, 0.3333, 0.1835], ["N", 0.8333, 0.6667, 0.1835], ["N", 0.8333, 0.1667, 0.1835], ["Ga", 0.0, 0.5, 0.2261], ["Ga", 0.1667, 0.8333, 0.2261], ["Ga", 0.0, 0.0, 0.2261], ["Ga", 0.1667, 0.3333, 0.2261], ["Ga", 0.3333, 0.6667, 0.2261], ["Ga", 0.3333, 0.1667, 0.2261], ["Ga", 0.5, 0.5, 0.2261], ["Ga", 0.6667, 0.8333, 0.2261], ["Ga", 0.5, 0.0, 0.2261], ["Ga", 0.6667, 0.3333, 0.2261], ["Ga", 0.8333, 0.6667, 0.2261], ["Ga", 0.8333, 0.1667, 0.2261], ["N", 0.1667, 0.6667, 0.24], ["N", 0.3333, 1.0, 0.24], ["N", 0.1667, 0.1667, 0.24], ["N", 0.3333, 0.5, 0.24], ["N", 0.5, 0.8333, 0.24], ["N", 0.5, 0.3333, 0.24], ["N", 0.6667, 0.6667, 0.24], ["N", 0.8333, 1.0, 0.24], ["N", 0.6667, 0.1667, 0.24], ["N", 0.8333, 0.5, 0.24], ["N", 0.0, 0.8333, 0.24], ["N", 1.0, 0.3333, 0.24], ["H", 0.3333, 1.0, 0.2622], ["H", 0.1667, 0.1667, 0.2622], ["H", 0.3333, 0.5, 0.2622], ["H", 0.5, 0.8333, 0.2622], ["H", 0.6667, 0.6667, 0.2622], ["H", 0.6667, 0.1667, 0.2622], ["H", 0.8333, 0.5, 0.2622], ["H", 0.0, 0.8333, 0.2622], ["H", 1.0, 0.3333, 0.2622], ["O", 0.8437, 0.3632, 0.9127], ["Zr", 0.9412, 0.1745, 0.8636], ["Zr", 0.7635, 0.0582, 0.7502], ["O", 0.106, 0.3381, 0.7877], ["Ga", 0.3517, 0.1747, 0.7862], ["O", 0.3703, 0.4363, 0.9162], ["O", 0.3196, 0.5546, 0.8159], ["O", 0.4205, 0.9373, 0.8529], ["O", 0.8165, 0.4603, 0.8635], ["O", 0.0121, 0.4993, 0.6516], ["O", 0.6838, 0.8302, 0.8494], ["O", 0.5332, 0.21, 0.8585], ["O", 0.3341, 0.1696, 0.9584], ["Ga", 0.6348, 0.4783, 0.8128], ["Ga", 0.6359, 0.3912, 0.8779], ["Zr", 0.1408, 0.0436, 0.735], ["Ga", 0.4624, 0.6487, 0.6688], ["O", 0.3956, 0.048, 0.8018], ["Zr", 0.9931, 0.5044, 0.8794], ["Zr", 0.9881, 0.1364, 0.6869], ["O", 0.6046, 0.6355, 0.7995], ["Zr", 0.9815, 0.0924, 0.931], ["O", 0.0655, 0.265, 0.8984], ["O", 0.5172, 0.4908, 0.9609], ["O", 0.5157, 0.7628, 0.7041], ["O", 0.9686, 0.9458, 0.7074], ["O", 0.8312, 0.038, 0.8978], ["Ga", 0.1644, 0.6619, 0.9408], ["O", 0.1418, 0.9051, 0.8515], ["O", 0.8468, 0.2776, 0.7549], ["Ga", 0.0748, 0.8614, 0.8928], ["Ga", 0.1919, 0.4037, 0.9222], ["Ga", 0.1442, 0.7052, 0.7601], ["O", 0.3445, 0.1909, 0.6502], ["O", 0.15, 0.5745, 0.7311], ["O", 0.8175, 0.1466, 0.9576], ["O", 0.6291, 0.7918, 0.9619], ["O", 0.3348, 0.8103, 0.7465], ["O", 0.1946, 0.2015, 0.7037], ["Ga", 0.6545, 0.9297, 0.881], ["Ga", 0.9802, 0.9007, 0.8385], ["Ga", 0.8553, 0.5089, 0.6644], ["O", 0.659, 0.8487, 0.758], ["O", 0.1316, 0.2943, 0.956], ["O", 0.6701, 0.3033, 0.8058], ["Ga", 0.6956, 0.6818, 0.8745], ["Zr", 0.6848, 0.846, 0.8056], ["Ga", 0.3414, 0.6598, 0.7261], ["O", 0.6081, 0.5104, 0.8514], ["O", 0.329, 0.652, 0.9571], ["O", 0.5058, 0.0477, 0.9594], ["O", 0.7847, 0.0426, 0.7064], ["O", 0.149, 0.3117, 0.6524], ["O", 0.5321, 0.2661, 0.9118], ["O", 0.6166, 0.8131, 0.6511], ["O", 0.0208, 0.0905, 0.8356], ["Zr", 0.1327, 0.5202, 0.815], ["Zr", 0.5028, 0.6486, 0.9367], ["O", 0.0036, 0.5404, 0.9607], ["O", 0.7005, 0.3527, 0.9603], ["Ga", 0.7933, 0.3939, 0.7747], ["O", 0.5528, 0.9255, 0.8046], ["O", 0.0544, 0.8093, 0.7562], ["O", 0.7565, 0.679, 0.7426], ["O", 0.2333, 0.7546, 0.799], ["Zr", 0.8288, 0.5394, 0.9357], ["O", 0.0137, 0.3723, 0.8476], ["Ga", 0.88, 0.7286, 0.7735], ["Zr", 0.0456, 0.3669, 0.7454], ["Zr", 0.5885, 0.1162, 0.8268], ["Ga", 0.4418, 0.334, 0.9355], ["O", 0.4888, 0.9951, 0.6479], ["O", 0.8813, 0.6807, 0.648], ["O", 0.814, 0.1191, 0.6531], ["O", 0.6737, 0.3669, 0.7416], ["O", 0.6973, 0.3617, 0.6512], ["O", 0.4156, 0.5803, 0.7525], ["Zr", 0.0152, 0.8416, 0.6766], ["Zr", 0.3801, 0.3516, 0.6838], ["O", 0.1833, 0.8793, 0.6502], ["Zr", 0.6351, 0.9828, 0.6755], ["O", 0.1349, 0.6449, 0.8499], ["O", 0.2059, 0.8327, 0.9603], ["O", 0.802, 0.5555, 0.7911], ["O", 0.0698, 0.0098, 0.9081], ["Ga", 0.5955, 0.6869, 0.7343], ["O", 0.8815, 0.5962, 0.6996], ["O", 0.5913, 0.7465, 0.899], ["O", 0.3567, 0.1298, 0.7475], ["O", 0.0219, 0.6803, 0.9091], ["O", 0.8313, 0.6683, 0.9626], ["O", 0.9968, 0.992, 0.6529], ["O", 0.4765, 0.5021, 0.6506], ["O", 0.9983, 0.1525, 0.7422], ["Ga", 0.3313, 0.0068, 0.9446], ["O", 0.8388, 0.0556, 0.7914], ["O", 0.5259, 0.0507, 0.7008], ["O", 0.0147, 0.5155, 0.7778], ["O", 0.1582, 0.1005, 0.7807], ["O", 0.5557, 0.5236, 0.7073], ["O", 0.305, 0.6379, 0.6502], ["Ga", 0.0317, 0.1484, 0.7946], ["O", 0.3092, 0.5087, 0.6953], ["Zr", 0.3686, 0.0479, 0.6745], ["Ga", 0.5337, 0.1804, 0.7307], ["Ga", 0.4446, 0.0578, 0.8842], ["O", 0.1653, 0.5479, 0.9108], ["O", 0.0228, 0.3313, 0.6997], ["Ga", 0.2475, 0.8311, 0.8361], ["Zr", 0.6944, 0.1917, 0.9337], ["O", 0.4667, 0.2415, 0.698], ["O", 0.9698, 0.9827, 0.9638], ["O", 0.2868, 0.9593, 0.9063], ["O", 0.6933, 0.5528, 0.9055], ["O", 0.7377, 0.1009, 0.8503], ["O", 0.883, 0.8407, 0.8039], ["Ga", 0.4299, 0.927, 0.7767], ["Ga", 0.4181, 0.5183, 0.79], ["O", 0.4455, 0.3631, 0.7959], ["Ga", 0.1476, 0.4651, 0.671], ["Ga", 0.715, 0.5227, 0.7195], ["O", 0.5855, 0.034, 0.9021], ["O", 0.5865, 0.0777, 0.7566], ["O", 0.2009, 0.9476, 0.7026], ["O", 0.8906, 0.7935, 0.8707]]}, "definitions": "The barrier for holes is the channel's valence edge less the insulator's, and that for electrons is the insulator's conduction edge less the channel's. By our own rule, the glass's valence edge passes over one filled level for every 20 anions, which in oxides usually puts it 0.2 to 0.7 eV under the highest, and with nitrogen can put it further. Its conduction edge passes over up to as many empty levels that are spread over fewer than ten atoms.", "run_times": ["r²SCAN and HSE06 on the channel's crystal (4 atoms): 11 s on 16 vCPUs (Intel Xeon).", "melt, quench and vibrations of the glass with PET-MAD, 6 runs (108 atoms): 845 to 2,530 s each on 4 vCPUs (AMD EPYC, Intel Xeon).", "r²SCAN relaxation of the glass in the DFT code, 6 runs (108 atoms): 100 to 278 s each on 16 vCPUs (AMD EPYC, Intel Xeon).", "levels of the glass in the DFT code, once with HSE06 and twice with dielectric-dependent PBE0, 6 runs (108 atoms): 224 to 487 s each on 16 vCPUs (AMD EPYC, Intel Xeon).", "melt and quench of the insulator on the channel with PET-MAD, 10 runs (293 atoms): 743 to 3,236 s each on 16 vCPUs (AMD EPYC, Intel Xeon).", "r²SCAN relaxation of the stack in the DFT code, 10 runs (383 atoms): 371 to 941 s each on 16 vCPUs (AMD EPYC, Intel Xeon)."]}